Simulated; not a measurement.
{"formula": "MnGeO3", "space_group": "Pbca", "property": "sound speeds, the Debye temperature, and rough estimates of the thermal conductivity", "method": {"name": "Christoffel's equation for sound, starting from the crystal as relaxed in AM05", "program": "VASP 6.6.1", "in_general": "The elastic constants, from strained cells in the ground state's own method, give the speeds and the Debye temperature. Cahill's model gives the conductivity of a glass, and Slack's formula a rough one for the crystal, with no scattering calculated and the anharmonicity guessed from Poisson's ratio. In our test on 51 measured crystals, with r²SCAN's elastic constants, Slack's was typically off by a factor of 2.6, either way. The ground state's own program gives the stresses. Our own scripts fit the elastic constants to them, and apply the published formulas."}, "structure": {"cell": {"a": 5.464, "b": 19.271, "c": 9.31}, "sites": [["Mn", "8c", 0.1294, 0.1232, 0.1484], ["Mn", "8c", 0.1418, 0.1227, 0.5046], ["Ge", "8c", 0.0543, 0.7284, 0.659], ["Ge", "8c", 0.2029, 0.0283, 0.835], ["O", "8c", 0.0393, 0.6808, 0.164], ["O", "8c", 0.0576, 0.6888, 0.4912], ["O", "8c", 0.1114, 0.5553, 0.6845], ["O", "8c", 0.1791, 0.5701, 0.9844], ["O", "8c", 0.16, 0.1928, 0.7188], ["O", "8c", 0.2008, 0.5631, 0.3361]], "relaxed_in": "AM05", "starting_structure": "a calculated one from the Materials Project"}, "values": {"longitudinal_sound_speed_of_a_polycrystal_in_km/s": null, "shear_sound_speed_of_a_polycrystal_in_km/s": null, "Debye_mean_of_the_sound_speeds_in_km/s": null, "highest_sound_speed_in_any_direction_in_km/s": null, "lowest_sound_speed_in_any_direction_in_km/s": null, "acoustic_impedance_of_a_polycrystal_in_MRayl": null, "Debye_temperature_from_the_elastic_constants_in_K": null, "least_lattice_thermal_conductivity_at_300_K_by_Cahill's_model_in_W/(m_K)": null, "lattice_thermal_conductivity_at_300_K_by_Slack's_formula_in_W/(m_K)": null}, "notes_on_the_results": {"notes": ["Sound, from the elastic constants by VASP's AM05: not settled, since a strained cell's calculation failed."]}, "run_times": {"this_calculation": ["The learned potential PET-OMat, finite-difference Hessian to precondition DFT's relaxation (80 atoms): 54 s on 4 vCPUs (AMD EPYC).", "VASP, AM05 relaxation in a fixed cell for the elastic constants, unfinished (80 atoms, 135 k-points, spin-polarised): 5.0 h on 32 vCPUs (AMD EPYC).", "Together these used 160 vCPU-hours."]}}